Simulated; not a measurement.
{"formula": "NaLuS2", "space_group": "R-3m", "property": "cell", "units": {"volume": "Å³ per atom", "a": "Å", "c": "Å"}, "notes": ["The measured volume is a single paper's, mostly at room temperature, and other papers' can differ from it by 1 or 2%.", "A calculated cell leaves out zero-point and thermal expansion, unless its method names them.", "The starting structure is a measured one from the Crystallography Open Database, with 4 atoms in the primitive cell.", "A method without structure_from relaxed the crystal itself. Its time sums all of its runs on this crystal, with any search of magnetic orders. A method with structure_from starts from that ground state, whose runs its time leaves out, and so does one with relaxed_again_from, which then relaxes the crystal by its own method. Runs on elements and free atoms, which many crystals share, are mostly left out too. Machines differ, so like runs' times can differ severalfold. K-points are counted before symmetry."], "calculated": {"the local density approximation": [{"method": "LDA", "program": "our DFT code", "values": {"volume": 20.26, "a": 3.806, "c": 19.378}, "vCPU_hours": 0.016, "longest_run": "Our DFT code, LDA relaxation (4 atoms, 108 k-points, 5 steps): 3 s on 4 vCPUs (AMD EPYC)"}], "GGAs": [{"method": "AM05", "program": "VASP 6.6.1", "values": {"volume": 21.48, "a": 3.865, "c": 19.921}}, {"method": "BLYP", "program": "our DFT code", "values": {"volume": 23.02, "a": 3.964, "c": 20.291}, "vCPU_hours": 0.018, "longest_run": "Our DFT code, BLYP relaxation (4 atoms, 108 k-points, 6 steps): 4 s on 4 vCPUs (AMD EPYC)"}, {"method": "PBE", "program": "VASP 6.6.1", "values": {"volume": 22.13, "a": 3.909, "c": 20.066}}, {"method": "PBE", "program": "our DFT code", "values": {"volume": 22.04, "a": 3.905, "c": 20.027}, "vCPU_hours": 0.014, "longest_run": "Our DFT code, PBE relaxation (4 atoms, 108 k-points, 5 steps): 3 s on 4 vCPUs (AMD EPYC)"}, {"method": "PBEsol", "program": "our DFT code", "values": {"volume": 21.14, "a": 3.85, "c": 19.756}, "vCPU_hours": 0.017, "longest_run": "Our DFT code, PBEsol single point (4 atoms, 108 k-points, spin-polarised): 3 s on 4 vCPUs (AMD EPYC)"}, {"method": "PBEsol", "program": "VASP 6.6.1", "values": {"volume": 21.2, "a": 3.855, "c": 19.768}}, {"method": "revPBE", "program": "our DFT code", "values": {"volume": 22.8, "a": 3.942, "c": 20.336}, "vCPU_hours": 0.017, "longest_run": "Our DFT code, revPBE single point (4 atoms, 108 k-points, spin-polarised): 3 s on 4 vCPUs (AMD EPYC)"}, {"method": "RPBE", "program": "our DFT code", "values": {"volume": 22.98, "a": 3.952, "c": 20.388}, "vCPU_hours": 0.018, "longest_run": "Our DFT code, RPBE single point (4 atoms, 500 k-points): 4 s on 4 vCPUs (AMD EPYC)"}], "GGAs with dispersion forces": [{"method": "BEEF-vdW", "program": "VASP 6.6.1", "values": {"volume": 22.15, "a": 3.919, "c": 19.978}}, {"method": "optB86b-vdW", "program": "VASP 6.6.1", "values": {"volume": 21.39, "a": 3.873, "c": 19.765}}, {"method": "optB88-vdW", "program": "VASP 6.6.1", "values": {"volume": 21.6, "a": 3.889, "c": 19.788}}, {"method": "PBE+D3", "program": "our DFT code", "values": {"volume": 20.99, "a": 3.855, "c": 19.57}, "vCPU_hours": 0.017, "longest_run": "Our DFT code, PBE+D3 single point (4 atoms, 108 k-points, spin-polarised): 3 s on 4 vCPUs (AMD EPYC)"}, {"method": "rev-vdW-DF2", "program": "VASP 6.6.1", "values": {"volume": 21.45, "a": 3.877, "c": 19.778}}, {"method": "revPBE+D3", "program": "our DFT code", "values": {"volume": 20.72, "a": 3.841, "c": 19.468}, "vCPU_hours": 0.019, "longest_run": "Our DFT code, revPBE+D3 relaxation (4 atoms, 108 k-points, 6 steps): 4 s on 4 vCPUs (AMD EPYC)"}, {"method": "rVV10", "program": "VASP 6.6.1", "values": {"volume": 21.86, "a": 3.911, "c": 19.81}}, {"method": "vdW-DF-cx", "program": "VASP 6.6.1", "values": {"volume": 21.38, "a": 3.864, "c": 19.848}}, {"method": "vdW-DF2", "program": "VASP 6.6.1", "values": {"volume": 22.92, "a": 3.974, "c": 20.11}}, {"method": "vdW-DF3-opt2", "program": "VASP 6.6.1", "values": {"volume": 21.28, "a": 3.869, "c": 19.704}}], "meta-GGAs": [{"method": "LAK", "program": "VASP 6.6.1", "values": {"volume": 21.81, "a": 3.91, "c": 19.764}}, {"method": "MS2", "program": "VASP 6.6.1", "values": {"volume": 21.32, "a": 3.865, "c": 19.78}}, {"method": "OFR2", "program": "VASP 6.6.1", "values": {"volume": 21.03, "a": 3.852, "c": 19.639}}, {"method": "r²SCAN", "program": "our DFT code", "values": {"volume": 21.6, "a": 3.886, "c": 19.825}, "vCPU_hours": 0.028, "longest_run": "Our DFT code, r²SCAN single point (4 atoms, 500 k-points): 6 s on 4 vCPUs (Intel Xeon)"}, {"method": "r²SCAN", "program": "VASP 6.6.1", "values": {"volume": 21.62, "a": 3.89, "c": 19.793}}, {"method": "r²SCAN+D3", "program": "our DFT code", "values": {"volume": 21.12, "a": 3.863, "c": 19.61}, "vCPU_hours": 0.021, "longest_run": "Our DFT code, r²SCAN+D3 single point (4 atoms, 108 k-points, spin-polarised): 4 s on 4 vCPUs (AMD EPYC)"}, {"method": "r²SCAN+D4", "program": "our DFT code", "values": {"volume": 21.37, "a": 3.875, "c": 19.715}, "vCPU_hours": 0.018, "longest_run": "Our DFT code, r²SCAN+D4 relaxation (4 atoms, 108 k-points, 5 steps): 4 s on 4 vCPUs (AMD EPYC)"}, {"method": "r²SCAN+rVV10", "program": "our DFT code", "values": {"volume": 21.26, "a": 3.87, "c": 19.677}, "vCPU_hours": 0.021, "longest_run": "Our DFT code, r²SCAN+rVV10 single point (4 atoms, 108 k-points, spin-polarised): 4 s on 4 vCPUs (AMD EPYC)"}, {"method": "SCAN", "program": "VASP 6.6.1", "values": {"volume": 21.27, "a": 3.867, "c": 19.707}}], "hybrid functionals": [{"method": "B3LYP", "program": "our DFT code", "values": {"volume": 22.59, "a": 3.942, "c": 20.14}, "vCPU_hours": 0.11, "longest_run": "Our DFT code, B3LYP relaxation (4 atoms, 64 k-points, 5 steps): 10 s on 16 vCPUs (AMD EPYC)"}, {"method": "HSE06", "program": "our DFT code", "values": {"volume": 21.83, "a": 3.898, "c": 19.907}, "vCPU_hours": 0.15, "longest_run": "Our DFT code, HSE06 single point (4 atoms, 108 k-points): 17 s on 16 vCPUs (Intel Xeon)"}, {"method": "HSE06", "program": "VASP 6.6.1", "values": {"volume": 22.05, "a": 3.91, "c": 19.99}}, {"method": "HSE06+D3", "program": "our DFT code", "values": {"volume": 20.56, "a": 3.839, "c": 19.333}, "vCPU_hours": 0.096, "longest_run": "Our DFT code, HSE06+D3 relaxation (4 atoms, 64 k-points, 5 steps): 11 s on 16 vCPUs (AMD EPYC)"}, {"method": "HSEsol", "program": "our DFT code", "values": {"volume": 21.24, "a": 3.862, "c": 19.729}, "vCPU_hours": 0.18, "longest_run": "Our DFT code, HSEsol relaxation (4 atoms, 64 k-points, 5 steps): 28 s on 16 vCPUs (AMD EPYC)"}, {"method": "PBE0", "program": "our DFT code", "values": {"volume": 21.81, "a": 3.898, "c": 19.891}, "vCPU_hours": 0.1, "longest_run": "Our DFT code, PBE0 relaxation (4 atoms, 64 k-points, 4 steps): 11 s on 16 vCPUs (AMD EPYC)"}, {"method": "r²SCAN0", "program": "our DFT code", "values": {"volume": 21.62, "a": 3.89, "c": 19.799}, "vCPU_hours": 0.092, "longest_run": "Our DFT code, r²SCAN0 relaxation (4 atoms, 64 k-points, 3 steps): 8 s on 16 vCPUs (AMD EPYC)"}, {"method": "r²SCANh", "program": "our DFT code", "values": {"volume": 21.6, "a": 3.886, "c": 19.825}, "vCPU_hours": 0.1, "longest_run": "Our DFT code, r²SCANh relaxation (4 atoms, 64 k-points, 2 steps): 8 s on 16 vCPUs (AMD EPYC)"}]}, "without_a_value": [{"methods": ["r²SCAN in ABINIT"]}, {"methods": ["revTPSS in VASP"], "why": "Our set-up doesn't run it."}, {"methods": ["r²SCAN-L in VASP"], "why": "Our set-up doesn't run it."}]}